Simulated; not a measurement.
{"formula": "Ca4Mn4O11", "space_group": "P2_1", "property": "Bader charges", "method": {"name": "r²SCAN+U (U = 1.7 eV on Mn), with Bader's analysis of the density", "program": "our DFT code", "known_error": "In our tests on over 100 crystals, our DFT code's and VASP's mean charges of an element differed by 0.01 e in the median, and by about 0.3 e at most, in perchlorates, where our DFT code's match a calculation with all the electrons."}, "notes": ["Sites are numbered by element in the order of the structure's list, and are given only where an element's atoms differ by 0.05 e or more.", "A Bader charge is not an oxidation state: in a salt it's usually smaller, and in an alloy it also counts how the atoms share the space.", "Our own script averages the atoms' charges, and gives any maximum of the density on a bond between two like atoms of a non-metal or metalloid to those atoms.", "The remaining notes are on the crystal's structure and ground state.", "In our tests on oxides, the gap in r²SCAN with a U missed measured ones by 0.5 eV on average, and was about as often too wide as too narrow.", "r²SCAN+U can choose the wrong magnetic order, or give one to a crystal that really has none."], "caution": "The crystal's structure or ground state is in some doubt; see the notes after the results.", "values": {"mean_charges_e": {"Ca": 1.59, "Mn": 1.87, "O": -1.26}, "charges_of_unlike_sites_e": {"Mn1": 2.0, "Mn2": 2.0, "Mn3": 1.74, "Mn4": 1.74, "O1": -1.25, "O2": -1.25, "O3": -1.25, "O4": -1.25, "O5": -1.29, "O6": -1.29, "O7": -1.27, "O8": -1.19, "O9": -1.3, "O10": -1.27, "O11": -1.26}, "mean_basin_volumes_Å3": {"Ca": 11.3, "Mn": 8.1, "O": 12.2}}, "structure": {"cell": {"a": 7.435, "b": 5.37, "c": 10.609, "beta": 90.21}, "sites": [["Ca", "2a", 0.0009, 0, 0.382], ["Ca", "2a", 0.0131, 0.4794, 0.115], ["Ca", "2a", 0.4886, 0.391, 0.1223], ["Ca", "2a", 0.4903, 0.9349, 0.3827], ["Mn", "2a", 0.2464, 0.9421, 0.1272], ["Mn", "2a", 0.2467, 0.4564, 0.3695], ["Mn", "2a", 0.2493, 0.4577, 0.8751], ["Mn", "2a", 0.2494, 0.9471, 0.6211], ["O", "2a", 0.0039, 0.938, 0.6654], ["O", "2a", 0.0048, 0.4226, 0.8338], ["O", "2a", 0.2112, 0.7449, 0.9867], ["O", "2a", 0.2144, 0.7333, 0.4702], ["O", "2a", 0.2179, 0.2235, 0.0136], ["O", "2a", 0.2187, 0.2476, 0.5235], ["O", "2a", 0.2832, 0.1606, 0.2687], ["O", "2a", 0.2832, 0.6497, 0.2244], ["O", "2a", 0.293, 0.6714, 0.7342], ["O", "2a", 0.4996, 0.9857, 0.6017], ["O", "2a", 0.5004, 0.4376, 0.9029]], "relaxed_in": "r²SCAN+U (U = 1.7 eV on Mn)", "starting_structure": "a calculated one from the Materials Project"}, "ground_state": {"method": "r²SCAN+U", "program": "our DFT code", "energy_above_hull_meV_per_atom": 52, "magnetic_order": "antiferromagnetic"}, "notes_on_the_results": {"notes": ["The remaining notes are on the crystal's structure and ground state.", "In rougher runs, whose k-points may differ, another magnetic order lies only 1.0 meV per Mn below the one that is given, and has a gap in r²SCAN+U that is about 0.7 eV narrower."]}, "run_times": {"this_property": ["Our DFT code, r²SCAN+U single point with Bader charges (38 atoms, 96 k-points, spin-polarised): 3.0 min on 16 vCPUs (AMD EPYC)."]}}